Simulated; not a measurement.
{"formula": "TiP2O7", "space_group": "Pa-3", "property": "Seebeck coefficient against doping and temperature", "of": {"carriers": "electrons"}, "method": {"name": "Boltzmann equation at a constant relaxation time, on HSE06's bands with spin–orbit coupling, as our own script fitted them to its levels and r²SCAN's", "program": "The DFT code and BoltzTraP2 26.3.1", "known_error": "In our only tests with gaps over 1 eV in r²SCAN, on three oxides and TiCoSb, whose gaps reach 2.2 eV, it fell short of all 14 measured coefficients, typically by a third. Our checks add no k-points between the lines that a note describes, so a value can occasionally be off by several times what they show, above all where many bands cross near an edge, as in a supercell."}, "notes": ["Each mass is that of one parabolic band with as many electrons and the same conductivity or Seebeck coefficient.", "While one sign of carrier conducts, the coefficient depends on how the relaxation time changes with energy, and not on its length. The second set of values has scattering in proportion to the density of states, which in doped crystals missed measurements by more, nearly always falling short, and sometimes had the wrong sign.", "The highest power factor is sought among the dopings of 10¹⁷ to 10²¹ per cm³ that give the coefficient the carriers' own sign, and leave the Fermi level within 0.5 eV of the gap.", "Doping only moves the Fermi level in the static crystal's bands, which is crude at 10²¹ per cm³. Phonon drag and polarons are left out, and whether the crystal can be so doped or so heated isn't calculated.", "The remaining notes are on the crystal's structure and ground state.", "A real form can lie above another if it is made at high pressure or temperature. DFT can also misrank two forms, as r²SCAN puts rutile above anatase, and hcp Co above bcc.", "In a wide-gap oxide of Ti, V, Nb, Ta, Mo or W, the gap in r²SCAN is typically 0 to 15% below the measured edge of absorption, by our tests."], "structure": {"cell": {"a": 8.142}, "sites": [["Ti", "4a", 0, 0, 0], ["P", "8c", 0.3883, 0.3883, 0.3883], ["O", "4b", 0.5, 0.5, 0.5], ["O", "24d", 0.0583, 0.7129, 0.4147]], "relaxed_in": "r²SCAN", "starting_structure": "a calculated one from the Materials Project"}, "values": {"net_doping_per_cm3": [1e+18, 1e+19, 1e+20, 1e+21], "seebeck_coefficient_microvolt_per_K": {"300 K": [-631, -434, -242, -84], "600 K": [-722, -524, -327, -142], "900 K": [-774, -575, -377, -184]}, "seebeck_coefficient_with_scattering_by_density_of_states_microvolt_per_K": {"300 K": [-566, -369, -181, -29], "600 K": [-660, -462, -266, -80], "900 K": [-718, -520, -322, -128]}, "conductivity_over_relaxation_time_1e18_per_ohm_m_s": {"300 K": [0.017, 0.17, 1.7, 13], "600 K": [0.011, 0.11, 1.1, 8.9], "900 K": [0.007, 0.07, 0.68, 5.8]}, "fermi_level_above_the_conduction_band_bottom_eV": {"300 K": [-0.12, -0.06, 0.0, 0.1], "600 K": [-0.32, -0.2, -0.08, 0.06], "900 K": [-0.55, -0.37, -0.19, 0.0]}, "conductivity_mass_in_electron_masses": {"300 K": [1.6, 1.6, 1.7, 2.1], "600 K": [2.5, 2.5, 2.5, 3.2], "900 K": [4.0, 4.1, 4.1, 4.9]}, "seebeck_mass_in_electron_masses": {"300 K": [2.9, 2.9, 2.9, 2.9], "600 K": [2.9, 2.9, 2.9, 2.8], "900 K": [2.9, 2.9, 2.9, 2.8]}, "highest_power_factor_over_relaxation_time_1e10_W_per_m_K2_s": {"300 K": 12, "600 K": 19, "900 K": 20}, "doping_at_that_power_factor_per_cm3": {"300 K": 3e+20, "600 K": 6e+20, "900 K": 9e+20}, "seebeck_coefficient_at_that_power_factor_microvolt_per_K": {"300 K": -150, "600 K": -183, "900 K": -193}, "gap_of_these_bands_eV": 4.56}, "ground_state": {"method": "r²SCAN", "program": "dft", "energy_above_hull_meV_per_atom": 26, "magnetic_order": "none"}, "notes_on_the_results": {"notes": ["The bands are r²SCAN's, corrected by a fit to HSE06's own levels at 24 k-points. Near the edges the fit misses a point that is left out of it by about 1 meV, on average.", "The bands have a gap of 4.56 eV, against a gap of 3.29 eV in r²SCAN with spin–orbit coupling.", "Within 0.3 eV of their bottom, the conduction bands have minima at Γ (one valley, shared by 3 bands), at R (one valley, shared by 3 bands, 0.22 eV higher), at Γ (one valley, shared by 3 bands, 0.26 eV higher) and at R (one valley, 0.26 eV higher). Valleys with a barrier of under 15 meV between them count as one. Where two bands cross, the interpolation can make the crossing look like a valley.", "The sums count the calculated bands' states within 1.2 eV of the band edges, with BoltzTraP2's limit on the Fermi function's argument (fd._FD_XMAX) set to 60. For the second set, our script finds the mean squared velocity at each energy in bins of 0.005 meV, on up to eight randomly shifted k-meshes.", "BoltzTraP2 interpolated the bands from 126 k-points that symmetry leaves distinct, and misses further points near the edges by about 1 meV. The crystal's lattice planes lie up to 8.1 Å apart, so each k-point near a band edge was put on a line of 20 across the zone, at right angles to those planes. As a check, the sums were repeated with lines of half as many, with other random shifts. That changes the given tables of Seebeck coefficients and conductivities by 1% or less, with a coefficient's size taken as at least 86 μV/K and at most 500.", "The remaining notes are on the crystal's structure and ground state.", "The crystal lies 26 meV per atom above another structure of this formula, one built by analogy with a form of TiAs₂O₇, in space group P2_1/c."]}, "run_times": {"this_property": ["r²SCAN+SOC single point with band energies, 3 runs (40 atoms, 3×3×3 k-mesh): from 11 s (bands at 4 k-points) to 54 s (bands at 42 k-points) on 16 vCPUs (AMD EPYC), summing to 91 s.", "Gaussian-process model of a hybrid's correction to the bands, 3 runs: 1 s each on 4 vCPUs (Intel Xeon), summing to 3 s.", "HSE06+SOC single point with band energies, 4 runs (40 atoms, 2×2×2 k-mesh, light settings): from 63 s (bands at 2 k-points) to 86 s (bands at 6 k-points) on 32 vCPUs (AMD EPYC), summing to 5.0 min.", "r²SCAN+SOC single point with band energies, 2 runs (40 atoms, 3×3×3 k-mesh): 89 s (bands at 55 k-points) and 1.9 min (bands at 56 k-points) on 16 vCPUs (Intel Xeon).", "BoltzTraP2, band interpolation and Boltzmann transport, 2 runs (40 atoms): 23 s (30 bands, 56 irreducible k-points) and 28 s (31 bands, 126 irreducible k-points) on 4 vCPUs (AMD EPYC).", "BoltzTraP2, band interpolation and search for valleys (40 atoms, 31 bands, 21 irreducible k-points): 3 s on 4 vCPUs (AMD EPYC).", "Together these used 4.0 vCPU-hours."]}}